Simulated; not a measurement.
{"formula": "Li2MgSbS4", "space_group": "Imma", "property": "Mössbauer parameters", "of": {"nucleus": "121Sb"}, "method": {"name": "r²SCAN", "program": "dft", "known_error": "In our tests its isomer shifts missed 16 measured ones by 0.5 mm/s on average, and its quadrupole couplings missed 83 measured ones of various elements, three of them Sb's, by 10% in the median."}, "notes": ["The parameters are for atoms at rest. Velocities are for the γ ray of 37.13 keV. The coupling is eQVzz, for the ground level's tabulated quadrupole moment Q of −543 mb (Stone, IAEA, INDC(NDS)-0833, 2021).", "The isomer shift is against InSb, from the density at the nucleus by a straight line that is fitted to the measured shifts of 16 sites. In our tests that line put InSb itself at +0.47 mm/s, and not at zero. How well it ranks similar crystals hasn't been tested.", "Spin–orbit coupling is left out, which can move the gradients at and beside Sb. In our tests it moved some heavy elements' by next to nothing, and Bi's in Bi₂Se₃ by over half."], "structure": {"cell": {"a": 7.426, "b": 7.47, "c": 10.552}, "sites": [["Li", "4a", 0, 0, 0], ["Li", "4c", 0.25, 0.25, 0.25], ["Mg", "4b", 0, 0, 0.5], ["Sb", "4d", 0.25, 0.25, 0.75], ["S", "8h", 0, 0.0025, 0.2528], ["S", "8i", 0.2441, 0.25, 0.5049]], "relaxed_in": "r²SCAN", "starting_structure": "a calculated one from the Alexandria database"}, "values": {"sites": {"Sb": {"isomer_shift_mm_per_s": -3.89, "quadrupole_coupling_mm_per_s": 3.91, "Vzz_1e21_V_per_m2": -8.91, "asymmetry": 0.33, "Vzz_axis": "along c (towards a neighbouring S)"}}}, "ground_state": {"method": "r²SCAN", "program": "dft", "energy_above_hull_meV_per_atom": 51, "magnetic_order": "none"}, "notes_on_the_results": {"notes": ["By Löwdin's projections, Sb's valence shell holds 1.69 s and 2.34 p electrons, of which the p orbital along the axis of Vzz holds 0.81 electrons, and the two across it 0.77 each on average. These counts move charge from anions to cations, so they compare only between sites with like neighbours, and to about 0.03 electron. In our tests an imbalance of under 0.2 electron followed the gradient poorly. In a few test crystals an s electron was worth about −19 mm/s of shift, and a p electron +1."]}, "run_times": {"this_property": ["r²SCAN single point with electric field gradients, 2 runs (16 atoms): 9 s (300 k-points) and 12 s (9×9×9 k-mesh) on 16 vCPUs (Intel Xeon).", "r²SCAN single point (16 atoms, 300 k-points): 14 s on 16 vCPUs (Intel Xeon).", "Together these used 9.3 vCPU-minutes."]}}